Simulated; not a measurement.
{"formula": "Ca2NiP2", "space_group": "C2/m", "property": "orbital make-up of the electronic states", "method": {"name": "r²SCAN, with Löwdin's projections of the states", "program": "our DFT code", "known_error": "In our tests on 61 crystals, our DFT code and VASP agreed within 0.05 eV on a centre and 1 point on a share nine times in ten, but another choice of orbitals often changes a share by 10 to 60% of itself, and typically moves a centre by 0.1 eV, or by 0.3 for an early metal's d and 0.7 for a metal's p."}, "notes": ["Our DFT code projects the states on free atoms' orbitals, made orthogonal by Löwdin's method, and our own script averages over energy, so counts and shares are approximate.", "A shell's centre is the mean energy of the middle 80% of its filled states, over all its element's atoms, and its marks are the means around their 10% and 90% points. Its count includes its share of the bonds, so a formally empty shell has one too.", "Energies are from the Fermi level, and states are counted down to −12 eV, or −17 for P 3p. A shell may have gaps between its marks, so its centre is a mean and needn't be a level. Weight in a distant band can pull a mark far out, and the centre too.", "Densities of states are of both spins, and are converged to about 5%, except beside narrow peaks and in dips. Those at the Fermi level are averaged over about 0.1 eV, so beside a steep edge they take in its tail.", "The rest of the states lies in shells that aren't named, such as most elements' outer s, or in no orbital, as between the atoms. Most metals' empty p shells aren't projected on, so their neighbours' counts and shares take in part of that weight.", "The empty d shell of Ca is projected on for the shares, and not for the counts.", "The d shell of Ca is wide enough to take in part of the neighbours' states, so its weight at the Fermi level can be too high."], "values": {"filled_shells": {"Ni 3d": {"electrons_per_atom": 9.0, "centre_eV": -1.94, "lower_mark_eV": -3.6, "upper_mark_eV": -0.8}, "P 3p": {"electrons_per_atom": 4.4, "centre_eV": -2.93, "lower_mark_eV": -5.2, "upper_mark_eV": -0.7}}, "states_at_the_fermi_level_per_eV_per_atom": 0.37, "mean_states_per_eV_per_atom_in_ranges_from_the_fermi_level": {"−1.5 to 0 eV": 0.76, "−0.3 to 0 eV": 0.43, "0 to 0.3 eV": 0.28, "0 to 1.5 eV": 0.27}, "shares_at_the_fermi_level_percent": {"Ni 3d": 39, "P 3p": 35, "Ca 3d": 19, "the rest": 7}, "states_at_the_fermi_level_per_eV_per_atom_of_its_element": {"Ca 3d": 0.18, "Ni 3d": 0.73, "P 3p": 0.32}}, "structure": {"cell": {"a": 10.651, "b": 3.821, "c": 10.192, "beta": 109.2}, "sites": [["Ca", "4i", 0.0887, 0, 0.4019], ["Ca", "4i", 0.3033, 0, 0.8598], ["Ni", "4i", 0.4276, 0, 0.1778], ["P", "4i", 0.0395, 0, 0.9092], ["P", "4i", 0.3469, 0, 0.3509]], "relaxed_in": "r²SCAN", "starting_structure": "a calculated one from the Alexandria database"}, "ground_state": {"method": "r²SCAN", "program": "our DFT code", "energy_above_hull_meV_per_atom": 47, "magnetic_order": "none"}, "notes_on_the_results": {"notes": ["Within 1.5 eV of the Fermi level the density of states, per eV and atom and averaged over about 0.1 eV, is highest (1.20) at the lower end of that range. Within 1.5 eV of the Fermi level it is lowest (0.10) at +0.70 eV."]}, "run_times": {"this_property": ["Our DFT code, r²SCAN single point with density of states, 2 runs (10 atoms, 10×10×10 k-mesh, 19×19×19 k-mesh for the density of states): 1.8 min each on 16 vCPUs (AMD EPYC).", "Of these, the runs added for the analysis of the shells (methods run: r²SCAN) used 29 vCPU-minutes.", "Of these, the runs added for the analysis of the Fermi level (methods run: r²SCAN) used 29 vCPU-minutes.", "A calculation may also rest on runs that weren't added for it."]}}